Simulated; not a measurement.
{"formula": "FeNb2S4", "space_group": "P-3m1", "property": "electric field gradients and quadrupole couplings", "method": {"name": "r²SCAN+rVV10", "program": "dft", "known_error": "In our tests on 74 crystals, none a known magnet or with a U, 83 quadrupole couplings lay typically 10% from the measured ones, but small ones can be far off, and in four salts with nearly degenerate d orbitals Fe's Mössbauer splittings were mostly 1.6 to 3 times too large."}, "notes": ["The gradients are for atoms at rest. Vzz is the tensor's principal value of largest size. A coupling is the size of eQVzz/h, for the isotope's tabulated quadrupole moment Q (Stone, IAEA, INDC(NDS)-0833, 2021). A site's number counts its element's sites in the structure's order.", "The gradients are those of the magnetic state, whose order, uneven filling of the orbitals or slight distortion can give a site a gradient or an asymmetry that the structure's symmetry forbids. Where it makes a site's atoms differ, the largest is given. An NQR line leaves out the hyperfine field of that order, which would split it.", "The remaining notes are on the crystal's structure and ground state.", "Without a U, r²SCAN+rVV10 can turn an insulating sulfide or selenide with moments into a metal, as r²SCAN did GaV₄S₈ in our tests, though most such metals had no gap in HSE06 either.", "r²SCAN+rVV10 can give a metal moments that are too large, or that the real one lacks, and can choose the wrong order.", "r²SCAN puts the magnetic metals Cr, Fe and Co too low in energy beside many of their compounds, so this crystal's energy above the hull may be too high."], "caution": "Some of these results are doubtful; see the notes after them.", "structure": {"cell": {"a": 3.334, "c": 12.242}, "sites": [["Fe", "1a", 0, 0, 0], ["Nb", "2c", 0, 0, 0.2561], ["S", "2d", "1/3", "2/3", 0.1237], ["S", "2d", "1/3", "2/3", 0.3818]], "relaxed_in": "r²SCAN+rVV10", "starting_structure": "a calculated one from the Alexandria database"}, "values": {"sites": {"Fe": {"Vzz_1e21_V_per_m2": null}, "Nb": {"Vzz_1e21_V_per_m2": -1.85, "asymmetry": 0.0, "Vzz_axis": "along c", "isotope": "93Nb", "quadrupole_coupling_size_MHz": 14.3, "highest_NQR_line_MHz": 2.38}, "S1": {"Vzz_1e21_V_per_m2": -0.41, "asymmetry": 0.0, "isotope": "33S", "quadrupole_coupling_size_MHz": 0.694, "highest_NQR_line_MHz": 0.347}, "S2": {"Vzz_1e21_V_per_m2": -3.51, "asymmetry": 0.0, "isotope": "33S", "quadrupole_coupling_size_MHz": 5.9, "highest_NQR_line_MHz": 2.95}}}, "ground_state": {"method": "r²SCAN+rVV10", "program": "dft", "energy_above_hull_meV_per_atom": 80, "magnetic_order": "antiferromagnetic"}, "notes_on_the_results": {"notes": ["In 10²¹ V/m², Vzz comes out as −0.36 (asymmetry 0.00) at Fe. That isn't given as a value, since it changes much with the k-points.", "By Löwdin's projections, Nb's d orbitals hold 4.19 electrons, and dxy + dx²−y² − (dxz + dyz)/2 − dz² is +0.08, with z along the axis of Vzz. These counts move charge from anions to cations, so they compare only between sites with like neighbours, and to about 0.03 electron. A positive imbalance makes Vzz more positive, but uneven p orbitals, which aren't counted, often outweigh it.", "At S1 and S2, a coarser mesh of k-points may change the gradient by up to a quarter, or by 0.04 × 10²¹ V/m² where it is small.", "The remaining notes are on the crystal's structure and ground state.", "Learned potentials relaxed some other structures of this formula and put them higher, and DFT didn't calculate them, so one may still be lower."]}, "run_times": {"this_property": ["r²SCAN+rVV10 single point with electric field gradients, 2 runs (14 atoms, spin-polarised): 25 s (450 k-points) and 35 s (900 k-points) on 16 vCPUs (AMD EPYC).", "r²SCAN+rVV10 single point (14 atoms, 450 k-points, spin-polarised): 32 s on 16 vCPUs (AMD EPYC).", "Together these used 25 vCPU-minutes."]}}